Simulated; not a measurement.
{"formula": "Hg3TeS2", "space_group": "Cc", "property": "lattice thermal conductivity", "of": {"temperature_K": 300}, "method": {"name": "the phonons' Boltzmann equation with three-phonon, four-phonon and isotope scattering but none by electrons, and wave-like tunnelling between branches, on forces from r²SCAN+rVV10", "program": "The DFT code, phono3py 4.13 and FourPhonon 1.3, with our own scripts for the force constants", "known_error": "In our tests near 300 K, some in PBEsol, crystals that were too anharmonic for this method or had imaginary modes came out at 0.3 to 4 times the measured value."}, "notes": ["Te and S are ordered here on sites with like surroundings, over which a real sample may mix them at random. The conductivity is the ordered model's. Scattering by disorder is left out, so the disordered alloy's may be several times lower, above all where it mixes unlike masses.", "An element's sites are numbered in the order in which the structure lists them.", "The supercells' electrons are smeared by 0.2 eV, which weakens any anomaly that comes from the Fermi surface.", "Wavevectors q are in the reciprocal axes of the conventional cell. After ≡ comes the shortest equivalent one.", "The values leave out spin–orbit coupling."], "caution": "Some of these results are doubtful; see the notes after them.", "structure": {"cell": {"a": 7.459, "b": 12.968, "c": 7.46, "beta": 109.43}, "sites": [["Hg", "4a", 0, 0.0798, 0], ["Hg", "4a", 0.0254, 0.2373, 0.5075], ["Hg", "4a", 0.0299, 0.3971, 0.0336], ["Te", "4a", 0.3967, 0.0842, 0.1377], ["S", "4a", 0.3907, 0.2595, 0.6401], ["S", "4a", 0.392, 0.4174, 0.1359]], "relaxed_in": "r²SCAN+rVV10", "starting_structure": "a calculated one from the Alexandria database"}, "values": {"conductivity_W_per_m_K": null}, "ground_state": {"method": "r²SCAN+rVV10", "program": "dft", "energy_above_hull_meV_per_atom": 43, "magnetic_order": "none"}, "notes_on_the_results": {"notes": ["The conductivity isn't settled, since at 300 K the calculated widths of its phonons are on average 19.0% of their frequencies, counting none as over 100%, and we trust this perturbation theory only up to 8%. Without four-phonon scattering, whose calculated rates are unsure once they are so high, the mean width would be 7.4%. The fitted force constants give no imaginary phonon.", "The solution itself came to 0.30 W/(m K), as a mean over directions. That and the figures below may be far off, and count as no values. In our tests, crystals that were too anharmonic mostly came out at 0.4 to 0.9 times their measured conductivities, but CuI at 4 times. The force constants were fitted to the forces in 142 randomly displaced supercells, without the long-range forces of Born charges, which need a gap.", "By direction, the solution came to 0.29 W/(m K) along a, 0.29 along b and 0.30 along c.", "In r²SCAN+rVV10 the crystal has no gap, or one of under 0.1 eV. Heat that electrons carry, which is most of a good metal's, is left out, and so is their scattering of phonons. In our test, InAs, InSb and black phosphorus, whose calculated gaps are under 0.1 eV, came within 13% of their measured conductivities. Cu, TiC and θ-TaN came within 15% of the lattice's part in published calculations that have that scattering, but W was 4 times as high. Al was about 2 to 3.5 times as high as published even without it. TiN, HfN, TaC and NbC, which were checked for their high values, were 4 to 9 times as high as published lattice parts.", "The heat capacity is 1.40 MJ/(m³ K). In displacements as large as classical thermal motion's, the cubic forces are 28% of the harmonic ones. The strongest bonds set that figure, which says little of a loosely held atom. Over all the modes, most of which carry little heat, the phonons' widths are on average 19.0% of their frequencies, and would be 7.4% without four-phonon scattering. Four-phonon collisions make 50% of the scattering of those that carry the heat.", "Half of the heat is carried by phonons below 57 cm⁻¹, and nine tenths below 83, in a spectrum that reaches 272 and whose widest gap runs from 142 to 196. Half is carried by free paths of over 2.3 nm, in modes that hold 1.9% of the heat capacity. Half is carried by phonons that are faster than 1.4 km/s, and half by those that live longer than 1.5 ps. These medians follow whichever modes still carry the heat, so more scattering can raise them.", "By frequency, in steps of 10 cm⁻¹ from zero, the shares of the heat are 12, 8, 8, 4, 8, 16, 15, 15, 7 and 1%, with 5% above 100. By branch, counted from the lowest at each wavevector, the first 6 carry 11, 7, 2, 1, 1 and 1%, and the other 30 together 77%.", "These are the 8 modes with the largest shares of the heat on this mesh of 810 wavevectors, each with its number of equivalent wavevectors, its frequency, speed and lifetime, and their joint share: branch 1 at q = (0, 1/5, 1/9), ×4, 9 cm⁻¹, 1.6 km/s, 9.4 ps, 1.8%; branch 2 at q = (0, 0, 1/9), ×2, 6 cm⁻¹, 1.6 km/s, 17 ps, 1.7%; branch 1 at q = (0, 0, 1/9), ×2, 6 cm⁻¹, 1.3 km/s, 26 ps, 1.6%; branch 1 at q = (1/9, 1/5, 0), ×4, 8 cm⁻¹, 1.5 km/s, 6.5 ps, 1.1%; branch 1 at q = (1/9, 1/5, −1/9), ×4, 8 cm⁻¹, 1.1 km/s, 9.5 ps, 0.9%; branch 2 at q = (0, 1/5, 0), ×2, 8 cm⁻¹, 1.5 km/s, 8.4 ps, 0.8%; branch 1 at q = (1/9, 0, −1/9), ×2, 8 cm⁻¹, 1.4 km/s, 11 ps, 0.8%; branch 1 at q = (1/9, 0, 0), ×2, 6 cm⁻¹, 1.0 km/s, 17 ps, 0.8%. The modes nearest Γ also stand for the longer waves that the mesh misses, so their shares, and those of the lowest frequencies, depend on the mesh. The four-phonon rates are sampled at random, so the lifetime and share of a mode that is scattered mostly that way can be far off.", "It would be 101% higher without four-phonon scattering, the same with one isotope of each element, and the same by relaxation times, which treat every collision as resisting the flow. The rise without four-phonon scattering is more than those collisions' share suggests, partly since it rests on modes with little other scattering, which are sampled coarsely. Tunnelling between modes gives 55% of it, or 0.16 W/(m K), which is left out of the shares of the heat above. Our own correction for the longest sound waves, which phono3py's mesh samples poorly, gives 3% of the conductivity. In grains of 100 nm, whose walls scatter every phonon, it is 0.29 W/(m K), or 97% as much. Of the heat in those grains, tunnelling aside, half is carried below 57 cm⁻¹ and nine tenths below 84, and the lowest three branches carry 17%. Tunnelling isn't calculated again for the mean values without four-phonon scattering, with one isotope of each element and in grains, but is held at 0.16 W/(m K).", "By the fitted force constants, the lowest optical mode at Γ is 17 cm⁻¹, moving the atoms mostly along b, with 83% of its kinetic energy on Hg (43% on Hg3 and 21% on Hg1) and 14% on Te; and the lowest mode of the waves that double the cell, at the zone-boundary point q = (1, 0, 0) ≡ (0, 1, 0), is 9 cm⁻¹, with 87% of its kinetic energy on Hg (42% on Hg3 and 23% on Hg1) and 11% on Te. Under 40 cm⁻¹ the fit can be off by tens of cm⁻¹, and can hide a weak instability.", "At 300 K its phonons are strongly damped. Heat then also shifts their frequencies, which is left out, and can change the value by a third or more.", "Its harmonic spectrum, by frozen waves, leaves it unsettled whether any mode is imaginary.", "The remaining notes are on the crystal's structure and ground state.", "The ground state's bands, in r²SCAN+rVV10, touch or overlap only slightly, and that functional can close a real gap."]}, "run_times": {"this_property": ["Drawing of randomly displaced supercells: 2 s on 4 vCPUs (Intel Xeon).", "r²SCAN+rVV10 single point, 146 runs: from 16 s (48 atoms, 12 k-points) to 2.1 min (60 atoms, 24 k-points) on 16 vCPUs, summing to 1.9 h.", "phono3py and FourPhonon, phonon Boltzmann transport with three-phonon scattering and randomly sampled four-phonon processes, after a fit of force constants to given forces (12 atoms, 810 three-phonon q-points): 9.3 min on 16 vCPUs (AMD EPYC).", "Together these used 33 vCPU-hours."]}}